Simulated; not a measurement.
{"material": "amorphous Si₀.₆P₀.₄O₂.₂ on GaN", "family": "amorphous insulators on GaN and silicon carbide", "design": {"channel": "GaN", "host": "Si", "guest": "P", "share": 0.4, "nitrogen": 0}, "what": "one cell of amorphous Si₀.₆P₀.₄O₂.₂", "formula": "O77P14Si21", "method": "Quenched from the melt with the learned potential PET-MAD, which also gave the vibrations, and relaxed with its cell in r²SCAN (our DFT code). The gap with vibrations is from one snapshot, so its difference from the gap at rest is noisy. A gap is at Γ. It passes over one filled level for every 20 anions, and up to as many empty ones that are spread over fewer than ten atoms. The optical permittivity is from r²SCAN in VASP.", "check_against_measurements": {"summary": "Barriers for holes were compared with 18 photoemission values from three groups, mostly of simple oxides on GaN. A change of insulator within one group's values was 0.63 eV off, against 1.03 eV for predicting no change, but among the metal oxides alone it was hardly better than predicting no change. Barriers for electrons failed the same check (1.6 eV off, no better than no change), and oxynitrides, the interface's own dipole and the other properties are unchecked.", "properties": {"barrier for holes": {"bar": "missed, with an error in a change of 0.63 eV, where 0.5 was allowed and predicting no change gives 1.03", "least_change_taken_as_resolved": "0.65 eV"}}, "failed": {"barrier for electrons": "an error in a change of 1.63 eV, against a bar of 0.50 and 1.60 for predicting no change"}}, "known_limit": "Against 12 measured cases on GaN and SiC, ten of this method's conduction edges were within about 0.8 eV, as often high as low. MgO's was about 3 eV too low, and that of an oxide of Al and Ti 1.5 eV too high. So a change in the barrier for electrons between insulators was no better than predicting none.", "caveats": ["By our own rule, a cell is partly crystallised if its cations' strongest Bragg peak is over half a perfect crystal's. Glassy ones have 0.15 to 0.4 of it, and some lie between.", "The hybrid's gaps of these glasses can miss those of real films by about 2 eV either way. Silica's is 9.9 eV against a measured 8.9 (Afanas'ev and Stesmans, 2000), and MgO's barriers on GaN are 2.3 eV for holes and 0.1 for electrons, against a measured 1.2 and 2.8 (Supardan and colleagues, 2019)."], "quench_ps": 13.8, "partly_crystallised": false, "density_g_cm3": 2.019, "optical_permittivity_zz": 1.988, "gap_ev": {"r2scan": 5.656, "hse06": 6.75, "dielectric_dependent_pbe0": 10.14, "dielectric_dependent_pbe0_with_vibrations": 9.808}, "cations": {"P": {"anions_around": 4.0, "median_bond_angstrom": 1.57}, "Si": {"anions_around": 4.0, "median_bond_angstrom": 1.622}}, "largest_force_left_ev_angstrom": 0.028, "structure_from_learned_potential": {"lattice_angstrom": [[12.137, 0.0, 0.0], [0.0, 12.137, 0.0], [0.0, 0.0, 12.137]], "sites_fractional": [["O", 0.3422, 0.1518, 0.1129], ["P", 0.9126, 0.3334, 0.9127], ["O", 0.9529, 0.8923, 0.1882], ["Si", 0.6249, 0.4636, 0.7654], ["O", 0.2102, 0.761, 0.4542], ["O", 0.4863, 0.947, 0.6649], ["O", 0.0074, 0.274, 0.9789], ["Si", 0.9148, 0.0206, 0.1644], ["O", 0.1888, 0.7007, 0.6959], ["O", 0.6674, 0.4231, 0.8834], ["Si", 0.9802, 0.2972, 0.5532], ["O", 0.4157, 0.4152, 0.5428], ["O", 0.6269, 0.901, 0.0613], ["O", 0.4547, 0.5936, 0.4381], ["O", 0.5453, 0.1074, 0.1246], ["O", 0.1383, 0.9826, 0.4574], ["O", 0.0262, 0.1097, 0.842], ["O", 0.8038, 0.8135, 0.427], ["O", 0.4668, 0.8103, 0.3585], ["Si", 0.4934, 0.7204, 0.4544], ["O", 0.7974, 0.1913, 0.3732], ["O", 0.7635, 0.815, 0.1942], ["O", 0.7636, 0.7381, 0.6176], ["Si", 0.5199, 0.1314, 0.4574], ["O", 0.3813, 0.2774, 0.6951], ["Si", 0.1766, 0.8699, 0.5233], ["O", 0.9412, 0.4974, 0.1634], ["O", 0.8913, 0.765, 0.0336], ["O", 0.6702, 0.5853, 0.7366], ["O", 0.6596, 0.3805, 0.6683], ["O", 0.0512, 0.8575, 0.5767], ["Si", 0.4927, 0.9316, 0.3043], ["Si", 0.6989, 0.2791, 0.3625], ["P", 0.2784, 0.1978, 0.0181], ["O", 0.0185, 0.4118, 0.5016], ["O", 0.6614, 0.4709, 0.0907], ["Si", 0.019, 0.5287, 0.4436], ["Si", 0.0372, 0.1424, 0.9688], ["O", 0.2232, 0.7143, 0.9056], ["P", 0.3553, 0.2998, 0.5676], ["P", 0.2701, 0.704, 0.7842], ["O", 0.8506, 0.3065, 0.5842], ["O", 0.9549, 0.0993, 0.2628], ["O", 0.0401, 0.2658, 0.6677], ["O", 0.908, 0.5432, 0.3695], ["O", 0.643, 0.8914, 0.5402], ["P", 0.609, 0.9795, 0.6331], ["O", 0.4237, 0.209, 0.509], ["O", 0.3793, 0.4672, 0.9471], ["Si", 0.1711, 0.6361, 0.4751], ["P", 0.4479, 0.0417, 0.0958], ["O", 0.3368, 0.5915, 0.7905], ["O", 0.4707, 0.0233, 0.3994], ["O", 0.2379, 0.3, 0.5437], ["P", 0.8838, 0.7889, 0.1504], ["P", 0.8874, 0.5668, 0.2448], ["O", 0.8121, 0.5703, 0.9565], ["Si", 0.9145, 0.1297, 0.3866], ["Si", 0.0719, 0.1486, 0.7221], ["O", 0.6273, 0.7062, 0.4672], ["P", 0.7192, 0.7883, 0.5071], ["O", 0.3317, 0.4454, 0.3515], ["O", 0.168, 0.1359, 0.0055], ["O", 0.2274, 0.361, 0.83], ["O", 0.4166, 0.9611, 0.1986], ["O", 0.1734, 0.5214, 0.9739], ["O", 0.491, 0.47, 0.7766], ["O", 0.8293, 0.3621, 0.0073], ["O", 0.0518, 0.6196, 0.5389], ["O", 0.9152, 0.6945, 0.2354], ["Si", 0.9203, 0.5757, 0.8779], ["P", 0.4375, 0.5482, 0.8646], ["O", 0.205, 0.1558, 0.7412], ["O", 0.8022, 0.5207, 0.582], ["O", 0.2755, 0.5636, 0.5222], ["O", 0.686, 0.9864, 0.7235], ["O", 0.1254, 0.565, 0.3681], ["Si", 0.2867, 0.2481, 0.7865], ["O", 0.9971, 0.2097, 0.4533], ["P", 0.1355, 0.6463, 0.9803], ["P", 0.3651, 0.5013, 0.4512], ["O", 0.5882, 0.2068, 0.3733], ["P", 0.6904, 0.9201, 0.1606], ["O", 0.6242, 0.9356, 0.2713], ["Si", 0.7828, 0.6174, 0.673], ["O", 0.1294, 0.6917, 0.09], ["O", 0.3394, 0.1991, 0.9041], ["O", 0.7563, 0.561, 0.245], ["O", 0.7797, 0.0156, 0.1594], ["Si", 0.3918, 0.8527, 0.65], ["O", 0.9673, 0.0666, 0.0508], ["O", 0.0291, 0.0578, 0.6388], ["Si", 0.2536, 0.4202, 0.9469], ["O", 0.9653, 0.447, 0.8762], ["O", 0.0298, 0.6464, 0.9077], ["O", 0.8649, 0.2711, 0.8221], ["O", 0.5605, 0.495, 0.2716], ["O", 0.2812, 0.9046, 0.5999], ["O", 0.3592, 0.7964, 0.7706], ["O", 0.4418, 0.7589, 0.5711], ["P", 0.6641, 0.4689, 0.2193], ["O", 0.6971, 0.3736, 0.456], ["O", 0.2492, 0.322, 0.0404], ["Si", 0.7535, 0.395, 0.5738], ["O", 0.5945, 0.0875, 0.5622], ["O", 0.7137, 0.3515, 0.2481], ["O", 0.508, 0.6298, 0.9157], ["Si", 0.7412, 0.4614, 0.9857], ["O", 0.8838, 0.6204, 0.7587], ["O", 0.9148, 0.0164, 0.4593], ["Si", 0.0219, 0.9821, 0.5309], ["O", 0.4083, 0.994, 0.9926]]}, "structure_after_r2scan": {"lattice_angstrom": [[13.057, 0.136, 0.521], [0.136, 12.247, 0.537], [0.521, 0.537, 11.644]], "sites_fractional": [["O", 0.3154, 0.1305, 0.1092], ["P", 0.9095, 0.326, 0.9075], ["O", 0.9279, 0.8933, 0.1851], ["Si", 0.6287, 0.469, 0.8114], ["O", 0.2117, 0.7532, 0.4312], ["O", 0.4612, 0.9372, 0.6639], ["O", 0.0097, 0.2769, 0.9622], ["Si", 0.9004, 0.0246, 0.1752], ["O", 0.214, 0.675, 0.6663], ["O", 0.6648, 0.4405, 0.939], ["Si", 0.9747, 0.3007, 0.5447], ["O", 0.4313, 0.4181, 0.5084], ["O", 0.6469, 0.9598, 0.0354], ["O", 0.4776, 0.6066, 0.4215], ["O", 0.512, 0.1409, 0.1121], ["O", 0.1469, 0.9692, 0.4354], ["O", 0.038, 0.1066, 0.8391], ["O", 0.782, 0.8574, 0.4162], ["O", 0.4713, 0.8256, 0.3578], ["Si", 0.505, 0.7281, 0.4492], ["O", 0.7856, 0.151, 0.4321], ["O", 0.7493, 0.8326, 0.1713], ["O", 0.747, 0.741, 0.6062], ["Si", 0.5151, 0.1353, 0.4524], ["O", 0.3776, 0.289, 0.6794], ["Si", 0.1899, 0.8563, 0.506], ["O", 0.9347, 0.5084, 0.1743], ["O", 0.89, 0.7813, 0.0174], ["O", 0.6678, 0.59, 0.7608], ["O", 0.6782, 0.3818, 0.7258], ["O", 0.0822, 0.8499, 0.593], ["Si", 0.4944, 0.9477, 0.2953], ["Si", 0.709, 0.2546, 0.4083], ["P", 0.2572, 0.1878, 0.0168], ["O", 0.0298, 0.3997, 0.4659], ["O", 0.7115, 0.4793, 0.1408], ["Si", 0.05, 0.5253, 0.4296], ["Si", 0.0369, 0.1449, 0.9661], ["O", 0.203, 0.6843, 0.8858], ["P", 0.3624, 0.3129, 0.5447], ["P", 0.2702, 0.6824, 0.7678], ["O", 0.863, 0.3374, 0.5985], ["O", 0.9307, 0.0856, 0.2829], ["O", 0.037, 0.2609, 0.6547], ["O", 0.9462, 0.5778, 0.3764], ["O", 0.6211, 0.8935, 0.5465], ["P", 0.5773, 0.9727, 0.6429], ["O", 0.4201, 0.2155, 0.4905], ["O", 0.3483, 0.4617, 0.9604], ["Si", 0.1933, 0.6235, 0.458], ["P", 0.4415, 0.059, 0.0814], ["O", 0.3488, 0.5823, 0.7829], ["O", 0.4726, 0.0369, 0.3895], ["O", 0.2551, 0.3266, 0.5211], ["P", 0.8659, 0.801, 0.1372], ["P", 0.8923, 0.5762, 0.2633], ["O", 0.8241, 0.5675, 0.9545], ["Si", 0.9043, 0.11, 0.4168], ["Si", 0.0878, 0.151, 0.7116], ["O", 0.6303, 0.7252, 0.4524], ["P", 0.704, 0.8076, 0.4993], ["O", 0.3763, 0.485, 0.3049], ["O", 0.1546, 0.1303, 0.007], ["O", 0.2279, 0.3717, 0.8206], ["O", 0.4228, 0.967, 0.1896], ["O", 0.1441, 0.5011, 0.9717], ["O", 0.502, 0.4673, 0.819], ["O", 0.8393, 0.3587, 0.0158], ["O", 0.0855, 0.5895, 0.5372], ["O", 0.8795, 0.7026, 0.2318], ["Si", 0.9152, 0.5683, 0.8517], ["P", 0.4226, 0.5433, 0.8843], ["O", 0.2062, 0.1776, 0.7288], ["O", 0.7686, 0.5249, 0.5772], ["O", 0.3012, 0.5654, 0.4922], ["O", 0.6373, 0.9714, 0.741], ["O", 0.1533, 0.5631, 0.3481], ["Si", 0.2814, 0.2604, 0.7748], ["O", 0.9706, 0.208, 0.455], ["P", 0.1073, 0.6253, 0.9609], ["P", 0.3945, 0.5172, 0.4174], ["O", 0.6023, 0.2063, 0.3773], ["P", 0.692, 0.9488, 0.1447], ["O", 0.6176, 0.9518, 0.257], ["Si", 0.7651, 0.6184, 0.668], ["O", 0.0864, 0.6745, 0.0682], ["O", 0.32, 0.1991, 0.8967], ["O", 0.7788, 0.5417, 0.3141], ["O", 0.7769, 0.034, 0.1632], ["Si", 0.3853, 0.842, 0.6377], ["O", 0.9618, 0.0784, 0.0596], ["O", 0.0789, 0.0564, 0.6298], ["Si", 0.2352, 0.4139, 0.9475], ["O", 0.9474, 0.4381, 0.8422], ["O", 0.021, 0.6276, 0.8751], ["O", 0.8619, 0.2523, 0.8379], ["O", 0.6019, 0.4611, 0.3306], ["O", 0.2935, 0.8882, 0.5637], ["O", 0.3364, 0.7868, 0.7641], ["O", 0.4512, 0.7477, 0.5758], ["P", 0.704, 0.4539, 0.2736], ["O", 0.6899, 0.3296, 0.5154], ["O", 0.2252, 0.3076, 0.0435], ["Si", 0.7503, 0.3922, 0.6044], ["O", 0.5667, 0.0857, 0.57], ["O", 0.758, 0.3379, 0.2978], ["O", 0.4645, 0.6298, 0.9417], ["Si", 0.7592, 0.4631, 0.0126], ["O", 0.8708, 0.618, 0.7328], ["O", 0.9386, 0.0017, 0.4962], ["Si", 0.0515, 0.974, 0.5385], ["O", 0.4268, 0.0137, 0.973]]}, "run_times": ["r²SCAN and HSE06 on the channel's crystal in our DFT code (4 atoms): 11 s on 16 vCPUs (Intel Xeon).", "melt, quench and vibrations of the glass with PET-MAD, 6 runs (112 atoms): 1,747 to 2,928 s each on 4 vCPUs (AMD EPYC).", "r²SCAN relaxation of the glass in our DFT code, 6 runs (112 atoms): 203 to 771 s each on 16 vCPUs (AMD EPYC, Intel Xeon).", "levels of the glass in our DFT code, once with HSE06 and twice with dielectric-dependent PBE0, 6 runs (112 atoms): 220 to 717 s each on 16 vCPUs (AMD EPYC, Intel Xeon).", "melt and quench of the insulator on the channel with PET-MAD, 10 runs (289 atoms): 1,293 to 3,683 s each on 16 vCPUs (AMD EPYC).", "r²SCAN relaxation of the stack in our DFT code, 10 runs (379 atoms): 334 to 2,213 s each on 16 vCPUs (AMD EPYC, Intel Xeon)."]}